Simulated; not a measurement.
{"formula": "Mg5CdS6", "space_group": "C2/m", "property": "surface energy and band edges", "of": {"face": "(1 1 1)", "termination": "Mg2S2, with MgCdS2 at 1.17 Å beneath it as cut"}, "method": {"name": "r²SCAN on a slab, with HSE06 for the band edges that are marked so", "program": "dft", "known_error": "In our tests on ten faces, ionisation energies were on average 0.4 eV off in HSE06 and 0.8 in r²SCAN, and up to 1.1 and 1.7 too low (MgO), and seven faces' affinities 0.3 and 0.4 eV off on average, and up to 0.9 and 1.2; the surface energy is untested."}, "notes": ["The cut breaks 16.2 Mg–S (2.59 to 2.63 Å) and 3.2 Cd–S (2.68 Å) bonds per nm², for the two new faces together.", "The slab is bare and stoichiometric. A learned potential (PET-OMat) chose its cut and starting positions, from which r²SCAN relaxed it, with its middle held. A reconstruction may have been missed.", "The remaining notes are on the crystal's structure and ground state.", "The gap in r²SCAN is typically 20 to 30% too narrow, by our tests."], "structure": {"cell": {"a": 6.436, "b": 11.143, "c": 6.434, "beta": 109.52}, "sites": [["Mg", "2a", 0, 0, 0], ["Mg", "4g", 0, 0.3349, 0], ["Mg", "4h", 0, 0.1674, 0.5], ["Cd", "2d", 0, 0.5, 0.5], ["S", "4i", 0.244, 0, 0.7561], ["S", "8j", 0.2448, 0.1704, 0.2466]], "relaxed_in": "r²SCAN", "starting_structure": "a calculated one from the Alexandria database", "slab": {"atoms": 60, "thickness_A": 17.6, "surface_cell": {"a": 6.43, "b": 9.83, "gamma": 102.6}}}, "values": {"surface_energy_J_per_m2": 0.72, "ionisation_energy_eV": 5.47, "electron_affinity_eV": 2.83, "ionisation_energy_hse06_eV": 5.8, "electron_affinity_hse06_eV": 2.74, "gap_at_face_eV": 2.65, "tensile_surface_stress_averaged_over_directions_N_per_m": 0.8, "outer_atoms_move_out_from_slab_middle_A": {"S": 0.1, "Mg": -0.25}}, "ground_state": {"method": "r²SCAN", "program": "dft", "energy_above_hull_meV_per_atom": 26, "magnetic_order": "none"}, "run_times": {"this_property": ["The learned potential PET-OMat, first guess at the structure, which DFT may not use (12 atoms): 10 s on 4 vCPUs (AMD EPYC).", "The learned potential PET-OMat, screening and relaxations of candidate slabs, 3 runs (at most 128 atoms): from 32 s (1 face) to 6.2 min (17 faces) on 16 vCPUs (AMD EPYC), summing to 7.3 min.", "r²SCAN relaxation in a fixed cell, 2 runs (48 atoms, cell with vacuum, 4 steps): 40 s (6 k-points) and 75 s (4 k-points) on 4 vCPUs (Intel Xeon 6975P-C).", "r²SCAN relaxation in a fixed cell, 4 runs (cell with vacuum): from 20 s (36 atoms, 6 k-points, 5 steps) to 43 s (72 atoms, 4 k-points, 4 steps) on 16 vCPUs (AMD EPYC), summing to 2.1 min.", "r²SCAN single point, 7 runs: from 8 s (12 atoms, 60 k-points) to 70 s (48 atoms, 6 k-points, cell with vacuum) on 4 vCPUs, summing to 3.3 min.", "r²SCAN single point, 5 runs (cell with vacuum): from 10 s (48 atoms, 4 k-points) to 28 s (60 atoms, 12 k-points) on 16 vCPUs (AMD EPYC), summing to 1.7 min.", "r²SCAN single point with band energies, 3 runs (cell with vacuum): from 49 s (60 atoms, 12 k-points, bands at 17 k-points) to 69 s (72 atoms, 6 k-points, bands at 14 k-points) on 16 vCPUs (AMD EPYC), summing to 3.0 min.", "r²SCAN single point with band energies (12 atoms, 36 k-points, bands at 1 k-point): 5 s on 4 vCPUs (AMD EPYC).", "HSE06 single point with band energies (12 atoms, 36 k-points, bands at 3 k-points): 16 s on 16 vCPUs (AMD EPYC).", "HSE06 single point, 3 runs (4 k-points, cell with vacuum): from 9.1 min (36 atoms) to 21 min (48 atoms) on 16 vCPUs (AMD EPYC), summing to 50 min.", "Together these used 18 vCPU-hours.", "These runs were for 3 cuts of its faces together."]}}